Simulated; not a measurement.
{"material": "amorphous SiO₂/largely crystalline HfO₂ with an oxide layer of Po, at 10.9×10¹⁴ cations/cm²", "family": "thinner and thicker dipole layers between amorphous silica and largely crystalline hafnia", "design": {"dopant": "Po", "codopant": null, "share": 50, "cations": 12}, "added_cations_1e14_per_cm2": {"Po": 10.88}, "method": "Learned potentials made this structure. NEP89 quenched the two films, and PET-MAD relaxed them, and then, with every mass set to 25 u, melted the middle of the stack at 5000 K, held it at 3200 K for 4.5 ps, cooled it to 1400 K in 9 ps and then to 100 K, and relaxed it. r²SCAN at 500 eV (PAW, Γ point, dipole correction) then relaxed it for up to 12 steps, towards 0.12 eV/Å. Atoms tagged 0 stayed where the potentials put them, and those tagged 2 moved as one body. The undoped stacks' and crystalline oxides' values were calculated beforehand in the DFT code, with the same PAW files. A threshold shift is the vacuum step of a blank, which is the same stack with a layer of HfO₂, less this stack's. The blank's layer has as many cations as this one. What HSE06 adds to the blank is taken from a blank with eight. No cell was tested for whether bonds still join the silica to the hafnia.", "check_against_measurements": "At this dose the method failed its check. With La, Al and Y, mean shifts from the blank were 0.37 V off, where predicting no shift gives 0.29, though the three came out in the measured order. From the stack with no layer, which wasn't the check's zero, they were 0.20 V off. The measured values were interpolated or scaled from other doses, and the other elements and quantities are unchecked at this one. No measured shift was compared for Po.", "limits": "There is no silicon channel, gate metal or fixed charge, and the layer was put at the interface by hand. The potentials have no explicit long-range electrostatics. PET-MAD's energies favour large dipoles more than r²SCAN's do, so it probably exaggerates differences between layers. The slab's free faces can set its gap. The melt's height is fixed by an assumed volume for each oxide, which the added thickness mostly repeats.", "note": "This is one small glass. Its step scatters from glass to glass by 0.6 to 1.2 V, depending on the layer, so only the mean of many is a prediction. A state's shares are as the DFT code divides it among the atoms, and another division would give other shares.", "zero_of_the_shifts": "The blank only adds HfO₂ to HfO₂, which should shift nothing, yet its vacuum step lies 0.41 ± 0.05 V from that of the stack with no layer, for an unknown cause. So the zero of these shifts is unsure by about that much, and those from the blank were mostly more negative than the measured ones.", "threshold_shift_of_all_cells_V": {"mean": -0.994, "standard_error": 0.062, "cells": 125, "mean_from_the_stack_with_no_layer": -0.578}, "r2SCAN": {"vacuum_step_hafnia_less_silica_eV": -1.006, "slab_gap_eV": 3.456, "highest_filled_state_shares": {"O": 0.87, "Si": 0.0, "Hf": 0.03, "Po": 0.1}, "lowest_empty_state_shares": {"O": 0.48, "Si": 0.0, "Hf": 0.11, "Po": 0.41}, "threshold_shift_V": -0.798, "largest_force_left_eV_per_angstrom": 0.114, "dopants": {"Po": {"effective_coordination_number": 3.99, "oxygen_bond_angstrom": 2.103, "share_of_its_oxygens_on_Si": 0.18, "share_of_its_oxygens_on_Hf": 0.65}}, "Si_O_Si_bridges": 44, "oxygens_on_one_Si": 8, "O_O_bonds": 0}, "structure_from_the_learned_potentials": {"cell_angstrom": [10.5, 10.5, 31.0], "elements": "O O Si O O O O O O Si Si O Si Si Si O O O Si O O O Si O O O Si Si O O Si O O O Si O Si O O Si O O O O O Si O Si O Si Si O O Si Si Si O O O O O Si O O O O Si Si O O O O Hf Hf O Hf O O Hf O Hf O O Hf Hf O Hf O Hf O O O O O O Hf O O O O O Hf O Hf O O Hf Hf O O Hf O O O O O O O O O Hf O O O O Hf O O Hf Hf Hf O O Hf O Hf Hf O O O O O Hf O O O O Po Po Po Po O O O O O Po Po O O O Po O O O O O O O O O Po Po Po Po O O Po O O", "tags": "100001000111110101000100000111101001000111011101100111001001000100101010111212121111222121222211111122111121212122212122121122121111222222221122111111111111111111111111111111111111", "positions_angstrom": [[5.109, 4.533, 10.142], [2.27, 1.735, 8.349], [4.449, 5.534, 6.151], [8.019, 7.15, 5.158], [8.524, 3.012, 6.383], [10.203, 5.219, 10.382], [5.318, 6.712, 5.41], [0.569, 9.319, 8.599], [6.514, 10.289, 7.649], [3.128, 0.837, 9.449], [2.138, 7.898, 11.86], [5.731, 8.392, 9.547], [3.779, 4.357, 14.413], [4.689, 1.309, 14.218], [6.81, 8.898, 8.466], [10.497, 2.555, 10.695], [5.598, 1.404, 5.786], [8.326, 9.07, 9.118], [6.651, 0.181, 6.051], [6.735, 7.722, 7.356], [9.37, 0.597, 7.802], [3.625, 8.397, 11.391], [8.494, 4.187, 7.496], [1.124, 5.967, 8.274], [9.398, 8.479, 6.849], [2.342, 7.92, 7.127], [1.857, 1.486, 6.761], [9.583, 3.75, 10.125], [4.662, 0.898, 9.996], [1.671, 2.922, 12.667], [7.353, 3.037, 12.004], [7.057, 4.287, 8.196], [3.725, 0.256, 14.961], [2.818, 5.676, 6.057], [5.484, 4.293, 8.541], [4.071, 2.773, 14.513], [4.62, 2.615, 6.284], [8.17, 0.663, 5.614], [8.886, 5.684, 7.079], [5.195, 8.245, 11.08], [7.593, 8.668, 18.423], [8.35, 9.156, 13.193], [1.88, 10.378, 6.529], [1.262, 9.277, 11.891], [6.752, 3.528, 21.431], [1.206, 5.563, 9.878], [4.791, 5.529, 7.746], [1.561, 2.799, 11.054], [4.407, 1.084, 12.625], [1.972, 9.331, 7.762], [1.638, 6.504, 6.808], [8.116, 3.647, 10.719], [1.284, 9.422, 16.116], [5.188, 5.122, 11.707], [9.27, 1.555, 6.479], [6.573, 7.714, 5.736], [1.797, 6.803, 10.701], [0.367, 1.914, 6.202], [4.869, 4.063, 5.551], [8.32, 2.789, 13.235], [4.868, 2.918, 7.885], [9.285, 6.987, 6.197], [3.149, 9.836, 8.754], [3.985, 4.939, 12.844], [9.59, 3.572, 8.524], [6.321, 9.27, 5.264], [5.405, 0.666, 11.435], [9.541, 9.507, 8.105], [2.298, 1.376, 10.74], [3.066, 2.214, 5.964], [2.033, 4.157, 10.241], [0.346, 6.641, 5.806], [8.599, 4.675, 21.685], [4.814, 4.997, 17.993], [10.264, 0.414, 22.018], [3.259, 0.928, 24.304], [9.762, 3.154, 21.263], [8.509, 10.02, 23.826], [6.818, 2.226, 19.982], [6.758, 7.615, 25.839], [3.046, 10.245, 16.829], [10.227, 5.905, 22.117], [1.062, 8.444, 20.789], [1.447, 3.296, 16.825], [10.258, 6.176, 24.316], [3.255, 4.802, 25.789], [8.512, 3.511, 25.412], [5.083, 9.213, 16.775], [5.01, 8.763, 25.41], [6.759, 0.794, 22.229], [1.51, 7.292, 24.023], [5.007, 2.046, 24.019], [5.009, 7.294, 24.021], [3.257, 10.052, 25.772], [5.022, 5.784, 19.902], [10.274, 1.712, 19.802], [3.258, 5.699, 22.17], [9.746, 7.694, 15.016], [8.668, 2.748, 18.748], [3.698, 6.724, 17.688], [10.257, 7.614, 25.838], [3.259, 6.175, 24.316], [3.281, 3.698, 17.764], [10.355, 7.013, 20.144], [10.299, 0.143, 18.523], [1.03, 3.016, 18.87], [6.758, 6.178, 24.313], [5.088, 4.798, 21.639], [10.263, 2.361, 25.832], [3.586, 3.534, 20.642], [8.509, 8.766, 25.41], [6.752, 5.942, 22.157], [8.514, 4.77, 23.833], [1.513, 2.046, 24.014], [1.504, 10.017, 23.825], [7.784, 0.132, 16.535], [6.761, 10.058, 25.782], [2.076, 1.42, 17.29], [5.014, 10.018, 23.826], [10.264, 4.804, 25.79], [1.714, 10.104, 21.681], [3.259, 2.358, 25.839], [3.44, 8.918, 21.525], [10.34, 4.525, 16.84], [5.004, 4.768, 23.833], [5.008, 3.511, 25.414], [5.042, 1.256, 20.204], [6.759, 4.804, 25.784], [4.98, 10.229, 21.619], [8.378, 10.068, 21.731], [3.175, 2.032, 19.081], [2.273, 4.5, 15.084], [8.507, 7.294, 24.021], [10.261, 0.926, 24.306], [6.759, 2.364, 25.835], [1.509, 8.761, 25.41], [6.759, 0.929, 24.307], [3.261, 7.612, 25.842], [10.258, 10.056, 25.781], [8.51, 2.045, 24.019], [8.858, 8.288, 20.818], [0.494, 2.193, 15.289], [1.512, 3.51, 25.412], [1.509, 4.766, 23.83], [6.156, 3.546, 18.59], [8.276, 0.802, 20.157], [6.688, 1.645, 11.473], [3.266, 7.752, 19.594], [8.235, 1.55, 14.926], [9.962, 9.233, 17.141], [6.926, 7.551, 20.084], [4.773, 5.059, 15.507], [6.282, 6.238, 17.238], [6.614, 8.876, 21.677], [6.254, 1.222, 14.52], [2.682, 9.35, 18.597], [8.536, 7.049, 13.466], [6.338, 10.289, 17.935], [1.752, 1.052, 20.258], [1.466, 5.73, 19.933], [10.28, 5.56, 13.684], [8.408, 4.374, 17.566], [5.592, 6.728, 11.602], [9.714, 7.567, 11.75], [5.166, 8.826, 19.623], [10.442, 7.567, 18.225], [5.863, 9.613, 11.692], [8.714, 5.632, 19.896], [10.105, 0.614, 13.16], [6.327, 4.222, 12.414], [7.756, 3.208, 15.996], [1.416, 1.192, 13.816], [9.669, 9.598, 11.7], [0.998, 6.485, 14.906], [1.747, 4.42, 21.428], [3.33, 0.783, 22.293], [4.386, 0.99, 17.792], [5.223, 7.229, 15.804], [6.865, 7.543, 14.757], [2.193, 7.272, 13.363]]}, "structure_after_r2SCAN": {"cell_angstrom": [10.5, 10.5, 31.0], "elements": "O O Si O O O O O O Si Si O Si Si Si O O O Si O O O Si O O O Si Si O O Si O O O Si O Si O O Si O O O O O Si O Si O Si Si O O Si Si Si O O O O O Si O O O O Si Si O O O O Hf Hf O Hf O O Hf O Hf O O Hf Hf O Hf O Hf O O O O O O Hf O O O O O Hf O Hf O O Hf Hf O O Hf O O O O O O O O O Hf O O O O Hf O O Hf Hf Hf O O Hf O Hf Hf O O O O O Hf O O O O Po Po Po Po O O O O O Po Po O O O Po O O O O O O O O O Po Po Po Po O O Po O O", "tags": "100001000111110101000100000111101001000111011101100111001001000100101010111212121111222121222211111122111121212122212122121122121111222222221122111111111111111111111111111111111111", "positions_angstrom": [[5.169, 4.551, 10.136], [2.27, 1.735, 8.349], [4.449, 5.534, 6.151], [8.019, 7.15, 5.158], [8.524, 3.012, 6.383], [10.319, 5.291, 10.393], [5.318, 6.712, 5.41], [0.569, 9.319, 8.599], [6.514, 10.289, 7.649], [3.162, 0.846, 9.435], [2.276, 7.925, 11.829], [5.74, 8.393, 9.535], [4.046, 4.48, 14.346], [5.015, 1.498, 14.09], [6.81, 8.898, 8.466], [10.575, 2.645, 10.706], [5.598, 1.404, 5.786], [8.328, 9.072, 9.117], [6.651, 0.181, 6.051], [6.735, 7.722, 7.356], [9.37, 0.597, 7.802], [3.83, 8.309, 11.506], [8.494, 4.187, 7.496], [1.124, 5.967, 8.274], [9.398, 8.479, 6.849], [2.342, 7.92, 7.127], [1.857, 1.486, 6.761], [9.67, 3.84, 10.107], [4.72, 0.897, 9.92], [1.813, 2.97, 12.667], [7.486, 3.062, 11.846], [7.057, 4.287, 8.196], [4.174, 0.315, 14.771], [2.818, 5.676, 6.057], [5.484, 4.293, 8.541], [4.212, 2.866, 14.466], [4.62, 2.615, 6.284], [8.17, 0.663, 5.614], [8.886, 5.684, 7.079], [5.359, 8.252, 11.105], [8.15, 8.799, 18.151], [8.533, 9.298, 12.872], [1.88, 10.378, 6.529], [1.621, 9.425, 11.814], [7.374, 3.771, 21.197], [1.322, 5.615, 9.873], [4.791, 5.529, 7.746], [1.65, 2.862, 11.067], [4.692, 1.328, 12.5], [1.972, 9.331, 7.762], [1.638, 6.504, 6.808], [8.172, 3.854, 10.629], [1.699, 9.824, 15.792], [5.358, 5.156, 11.671], [9.27, 1.555, 6.479], [6.573, 7.714, 5.736], [2.0, 6.864, 10.605], [0.367, 1.914, 6.202], [4.869, 4.063, 5.551], [8.6, 2.806, 12.942], [4.868, 2.918, 7.885], [9.285, 6.987, 6.197], [3.149, 9.836, 8.754], [4.149, 5.056, 12.788], [9.59, 3.572, 8.524], [6.321, 9.27, 5.264], [5.577, 0.729, 11.3], [9.541, 9.507, 8.105], [2.376, 1.43, 10.734], [3.066, 2.214, 5.964], [2.131, 4.203, 10.227], [0.346, 6.641, 5.806], [9.205, 4.917, 21.417], [5.343, 5.133, 17.762], [10.879, 0.656, 21.677], [3.892, 1.196, 24.002], [10.352, 3.383, 21.035], [9.142, 10.287, 23.524], [7.414, 2.379, 19.833], [7.39, 7.882, 25.537], [3.514, 10.407, 16.653], [10.871, 6.125, 21.796], [1.669, 8.651, 20.507], [1.909, 3.463, 16.719], [10.891, 6.443, 24.014], [3.888, 5.069, 25.487], [9.145, 3.779, 25.11], [5.558, 9.295, 16.568], [5.643, 9.03, 25.108], [7.378, 1.062, 21.898], [2.143, 7.559, 23.721], [5.64, 2.314, 23.717], [5.642, 7.562, 23.719], [3.889, 10.32, 25.47], [5.668, 6.024, 19.649], [10.858, 1.889, 19.606], [3.87, 5.963, 21.859], [10.008, 7.927, 14.746], [9.176, 2.983, 18.575], [4.174, 6.82, 17.544], [10.89, 7.882, 25.536], [3.892, 6.442, 24.014], [3.8, 3.861, 17.567], [10.953, 7.271, 19.81], [10.836, 0.397, 18.239], [1.553, 3.285, 18.747], [7.391, 6.446, 24.011], [5.69, 5.013, 21.365], [10.895, 2.629, 25.53], [4.184, 3.756, 20.419], [9.142, 9.033, 25.109], [7.37, 6.205, 21.858], [9.147, 5.038, 23.531], [2.146, 2.313, 23.712], [2.137, 10.285, 23.523], [8.207, 0.315, 16.29], [7.394, 10.325, 25.48], [2.621, 1.61, 17.162], [5.647, 10.286, 23.524], [10.896, 5.071, 25.488], [2.343, 10.312, 21.405], [3.892, 2.626, 25.537], [4.029, 9.109, 21.32], [10.804, 4.753, 16.705], [5.637, 5.035, 23.531], [5.641, 3.778, 25.112], [5.64, 1.396, 19.922], [7.392, 5.072, 25.482], [5.583, 10.389, 21.356], [8.988, 10.257, 21.45], [3.829, 2.223, 18.863], [2.586, 4.704, 15.053], [9.14, 7.562, 23.72], [10.894, 1.194, 24.004], [7.392, 2.632, 25.533], [2.142, 9.029, 25.108], [7.392, 1.196, 24.005], [3.894, 7.879, 25.54], [10.891, 10.323, 25.479], [9.143, 2.313, 23.717], [9.466, 8.495, 20.539], [0.874, 2.316, 15.268], [2.144, 3.778, 25.11], [2.142, 5.034, 23.529], [6.605, 3.675, 18.46], [8.861, 0.943, 19.86], [6.896, 1.671, 11.218], [3.849, 7.87, 19.4], [8.58, 1.829, 14.774], [10.406, 9.517, 16.87], [7.527, 7.729, 19.853], [5.148, 5.153, 15.34], [6.761, 6.383, 16.943], [7.242, 9.088, 21.444], [6.575, 1.579, 14.397], [3.199, 9.4, 18.326], [8.815, 7.216, 13.208], [6.808, 10.392, 17.724], [2.366, 1.23, 19.963], [2.08, 5.989, 19.63], [10.35, 5.554, 13.709], [8.892, 4.615, 17.415], [5.869, 6.735, 11.567], [10.199, 7.773, 11.668], [5.747, 9.021, 19.43], [10.99, 7.834, 17.893], [5.984, 9.678, 11.636], [9.281, 5.886, 19.617], [10.452, 0.584, 13.255], [6.409, 4.149, 12.384], [8.212, 3.516, 15.828], [1.759, 1.24, 13.84], [10.048, 9.794, 11.619], [1.095, 6.515, 14.857], [2.322, 4.694, 21.141], [3.953, 1.02, 21.988], [4.944, 1.134, 17.517], [5.57, 7.351, 15.589], [7.105, 7.643, 14.417], [2.246, 7.264, 13.31]]}, "run_times": ["melt and quench of 2 cells with the learned potential PET-MAD, 64 runs (180 atoms): 2,282 to 5,614 s each on 4 vCPUs (AMD EPYC, Intel Xeon).", "r²SCAN relaxation, 125 runs (180 atoms): 620 to 2,383 s each on 16 vCPUs (AMD EPYC, Intel Xeon).", "HSE06 single point, 4 runs (180 atoms): 995 to 1,113 s each on 16 vCPUs (AMD EPYC)."]}